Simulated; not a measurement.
{"formula": "C14H14N12O6Zn", "space_group": "P-1", "property": "point defect", "of": {"defect": "C vacancy", "site": ["C", "2i", 0.1699, 0.7959, 0.5887]}, "method": {"name": "r²SCAN+rVV10 supercell at one k-point, searched from several starting structures in PBEsol, relaxed in VASP, given its energies by single points in our DFT code, corrected for its size, and set against HSE06's band edges", "program": "VASP 6.6.1 for the supercells' structures, with our DFT code for their energies, our DFT code for the band edges and the permittivity, and pydefect 0.10.1 for the correction", "known_error": "This sort of defect wasn't checked systematically, but donors' levels deeper than 0.1 eV were 0.4 eV from measured ones on average, and anion vacancies' 0.6 eV; formation energies were 0.5 eV off for Schottky and Frenkel pairs, nearly all in halides, and a like calculation of neutral oxygen vacancies was 0.8 eV off. All those tests but the oxygen vacancies' had VASP's energies for the supercells, and not our DFT code's. The cells weren't relaxed again in our DFT code, which would usually change the energies only slightly."}, "notes": ["The remaining notes are on the crystal's structure and ground state.", "The gap in r²SCAN+rVV10 is typically 20 to 30% too narrow, by our tests."], "caution": "Some of these results are doubtful; see the notes after them.", "values": {"host_band_gap_eV": 4.14, "stable_charges": [0], "transition_levels": [], "formation_energy_with_fermi_level_at_valence_band_top_eV": {"0": -0.78}, "formation_energy_with_fermi_level_in_mid_gap_eV": -0.78, "growth_for_these_energies": {"chemical_potentials_from_elements_at_0_K_eV": {"C": 0.0}, "in_equilibrium_with": ["the phases into which the crystal would decompose, in its place", "elemental C", "solid C₃H₆N₆"]}}, "structure": {"cell": {"a": 7.336, "b": 7.934, "c": 8.598, "alpha": 90.79, "beta": 95.72, "gamma": 115.65}, "sites": [["Zn", "1a", 0, 0, 0], ["C", "2i", 0.1553, 0.2563, 0.4936], ["C", "2i", 0.1636, 0.8841, 0.7275], ["C", "2i", 0.1699, 0.7959, 0.5887], ["C", "2i", 0.1616, 0.164, 0.3561], ["C", "2i", 0.1993, 0.5989, 0.1982], ["C", "2i", 0.2153, 0.7873, 0.1438], ["C", "2i", 0.3308, 0.3354, 0.6133], ["O", "2i", 0.0553, 0.7741, 0.0635], ["O", "2i", 0.3107, 0.1684, 0.0032], ["O", "2i", 0.3739, 0.9328, 0.1838], ["N", "2i", 0.0106, 0.723, 0.4793], ["N", "2i", 0.0029, 0.0973, 0.245], ["N", "2i", 0.3517, 0.4566, 0.7333], ["N", "2i", 0.3931, 0.6037, 0.2583], ["N", "2i", 0.4735, 0.5074, 0.1868], ["N", "2i", 0.491, 0.2967, 0.6158], ["H", "2i", 0.0993, 0.5625, 0.2908], ["H", "2i", 0.1335, 0.4911, 0.1021], ["H", "2i", 0.2944, 0.9428, 0.8153], ["H", "2i", 0.2948, 0.1446, 0.3349], ["H", "2i", 0.3067, 0.7837, 0.5658], ["H", "2i", 0.359, 0.2957, 1.0497], ["H", "2i", 0.3649, 0.1005, 0.0764]], "relaxed_in": "r²SCAN+rVV10", "starting_structure": "a measured one from the Crystallography Open Database"}, "ground_state": {"method": "r²SCAN+rVV10", "program": "our DFT code", "energy_above_hull_meV_per_atom": 254, "magnetic_order": "none"}, "notes_on_the_results": {"notes": ["Its formation energy is below zero at every Fermi level, so either the crystal takes up this defect in bulk, or a competing phase that would limit it isn't listed.", "Charges from +2 to −2 were calculated, in a supercell of 141 atoms whose images lie 11.2 Å apart. There, at one mean-value k-point, away from Γ, VASP relaxed 17 defect structures with PBEsol, and then, with r²SCAN+rVV10, the best at each charge that the defect held. A relaxation stops, often at its first step in the second functional, once it is predicted to gain under 4 meV more in the first or 8 meV in the second, and that gain is counted. One that runs out of steps may have up to 50 meV left. The size correction (after Kumagai and Oba) uses a static permittivity of 3.0 to 4.7 by axis. Of the seven sites that C has, only three were calculated.", "Aligned by the mean electrostatic potential, HSE06's valence-band top lies 0.68 eV below r²SCAN+rVV10's, and its conduction-band bottom 0.49 eV above r²SCAN+rVV10's, whose gap is 2.98 eV with the supercell's settings. Unless it is said below, a deep level stays put while those edges move, so its depth changes by that edge's shift.", "The formation energies and levels are from single points in our DFT code with r²SCAN+rVV10, at the same k-point, on the structures that VASP relaxed: the perfect cell's and the defect's at charges of +2, +1, 0, −1 and −2. The elements' energies are our DFT code's too, as the chemical potentials are. The structures, the spins and the orbitals that decide which states count are VASP's. So are r²SCAN's own gap and band edges above.", "The defect is neutral at every Fermi level, with no level in the gap.", "At a charge of 0, one H atom nearby moves 1.6 Å, into the empty site, and then has 1 N at 1.01 Å, and 3 atoms have between them formed 1 H–N bond of 1.01 Å and 1 C–N bond of 1.36 Å.", "By these energies the crystal can't form from H₂, N₂ and O₂ at 1000 K and 1 bar (−0.71 eV for H, −1.03 eV for N and −1.10 eV for O), so, of the growths that its competing phases allow, the one that needs the least of those gases is taken, whether or not it is the best. These energies put the crystal 250 meV per atom above its competing phases of other formulas, so it is taken as level with them, which narrows the chemical potentials' range or fixes them.", "It didn't settle on every site, so a lower one may have been missed.", "With the Fermi level at the valence-band top, the formation energy is 3.12 eV at a charge of +2, 1.01 eV at +1, 6.36 eV at −1 and 12.23 eV at −2. By these runs those charges are never stable, and in a larger cell the defect may not keep them.", "No growth is in equilibrium with so unstable a crystal. Its own atoms' chemical potentials are on average 0.25 eV higher than those that are used, and one element's may be many times that, which would shift the formation energies, but not the levels.", "Only the nearest neighbours are listed, so longer bonds may be left out. HSE06 often makes so wide a gap too narrow, by a few tenths of an eV or, in the widest, by over 2 eV, so levels may lie further from one edge or both than is given, and one just inside the true gap may be missed. The edges' error also passes into the formation energies of charged states, and of those with a shallow or localised carrier.", "The remaining notes are on the crystal's structure and ground state.", "Its volume ends 7% smaller than in the measured structure from which it began. The calculation leaves out thermal and zero-point expansion."]}, "run_times": {"this_property": ["Our DFT code, r²SCAN single point, 2 runs (47 atoms): 8 s (3×3×3 k-mesh) and 25 s (100 k-points) on 16 vCPUs (AMD EPYC).", "Our DFT code, r²SCAN single point with band energies, 3 runs (47 atoms, 3×3×3 k-mesh): from 10 s (bands at 15 k-points) to 32 s (bands at 108 k-points) on 16 vCPUs (AMD EPYC), summing to 63 s.", "Our DFT code, HSE06 single point with band energies (47 atoms, 18 k-points, bands at 4 k-points): 4.7 min on 16 vCPUs (Intel Xeon).", "Our DFT code, r²SCAN single point with band energies (47 atoms, 48 k-points, bands at 4 k-points): 6 s on 16 vCPUs (AMD EPYC).", "Our DFT code, r²SCAN DFPT Γ-point phonons, permittivity and Born charges with their ground state (47 atoms, 3×3×3 k-mesh, further k-points of its own for the field's response): 2.8 min on 16 vCPUs (Intel Xeon).", "pydefect, finite-size charge corrections, 16 runs: 2 to 3 s each on 4 vCPUs, summing to 34 s.", "Our DFT code, r²SCAN+rVV10 single point, 6 runs (1 k-point): from 36 s (140 atoms) to 2.6 min (140 atoms, spin-polarised, charged cell) on 4 vCPUs (Intel Xeon), summing to 6.7 min.", "Our DFT code, r²SCAN+rVV10 single point with band energies (47 atoms, 48 k-points, bands at 4 k-points): 73 s on 4 vCPUs (Intel Xeon).", "Its runs, timed or not, include those on the perfect crystal, and any on an element, but not those behind its hull of competing phases."]}}